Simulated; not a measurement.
{"formula": "LiGeN", "space_group": "P6_3mc", "property": "spin–orbit splittings at the band edges", "method": {"name": "r²SCAN with spin–orbit coupling", "program": "dft", "known_error": "In our tests on 11 semiconductors with no atom heavier than tellurium, r²SCAN's split-off energies were typically 5% under the measured ones (in Carrier and Wei, arXiv:cond-mat/0403409), while its gaps are usually too narrow, and its spin splittings have had only one test against measurement (Sakano et al., arXiv:1205.3005)."}, "notes": ["The bands, and so the gap, were made self-consistent with spin–orbit coupling, with no atom moved.", "Coordinates of k are in the reciprocal axes of the conventional cell.", "The remaining notes are on the crystal's structure and ground state.", "The gap in r²SCAN+rVV10 is typically 20 to 30% too narrow, by our tests."], "values": {"r²SCAN_gap_without_the_coupling_eV": 1.83, "r²SCAN_gap_with_the_coupling_eV": 1.82, "valence_top_at": "near k = (0.15, 0.15, 0)", "conduction_bottom_at": "M", "valence_spin_splitting_meV": 13, "conduction_spin_splitting_meV": 0, "conduction_spin_splitting_coefficient_α_eV_Å": 0.06}, "structure": {"cell": {"a": 2.98, "c": 9.299}, "sites": [["Li", "2b", "1/3", "2/3", 0], ["Ge", "2a", 0, 0, 0.2456], ["N", "2b", "1/3", "2/3", 0.6412]], "relaxed_in": "r²SCAN+rVV10", "starting_structure": "a calculated one from the Materials Project"}, "ground_state": {"method": "r²SCAN+rVV10", "program": "dft", "energy_above_hull_meV_per_atom": 99, "magnetic_order": "none"}, "notes_on_the_results": {"notes": ["Without the coupling, neither edge is a threefold level that lies clear of the other bands, so no split-off energy is given.", "Spins at the valence edge: the band's two branches lie 13 meV apart. The edge is a valley away from the k-points at which time reversal makes them meet, so it has no linear coefficient.", "Spins at the conduction edge: the band's two branches lie within 1 meV of each other. Near M they part by 2αk, with a linear coefficient α of 0.06 eV Å along [2 1 0] and next to nothing across it. The spins keep mostly to one axis, along [0 1 0]. Their component along it makes up 98% of their squared length, with each direction of k weighted by its splitting squared. The points that are equivalent to it, or nearly, have other axes, and over them all the share is 50%. Rashba's pattern makes up 62% of the spins' squared length, with the same weights."]}, "run_times": {"this_property": ["r²SCAN single point, 2 runs (6 atoms): 5 s (192 k-points) and 8 s (588 k-points) on 4 vCPUs (Intel Xeon).", "r²SCAN single point with band energies, 3 runs (6 atoms, 192 k-points): from 8 s (bands at 10 k-points) to 14 s (bands at 92 k-points) on 4 vCPUs (Intel Xeon), summing to 32 s.", "r²SCAN+SOC single point with band energies (6 atoms, 192 k-points, with a search for the band edges over many further k-points): 4 s on 16 vCPUs (AMD EPYC).", "Together these used 4.1 vCPU-minutes."]}}